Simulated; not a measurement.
{"formula": "Fe2VSn", "space_group": "Fm-3m", "property": "relaxed structure and ground state", "method": {"name": "r²SCAN+D4", "program": "dft", "in_general": "The crystal is relaxed with density functional theory in a plane-wave PAW code, using r²SCAN+D4, with spin. That is r²SCAN, a meta-GGA functional, with the D4 correction for dispersion forces. DFT starts from a learned potential's guess (PET-MAD or PET-OMat) where that lies near the starting structure, and from the starting structure too where the guess goes far. A few collinear magnetic orders are tried wherever a moment survives, and the relaxation keeps the starting symmetry unless such an order lowers it. All this is at 0 K, for perfectly ordered crystals, without zero-point energy, spin–orbit coupling or a Hubbard U. D4 adds an attraction between pairs of atoms, whose strength goes by their elements, their numbers of neighbours and their estimated charges, and a term for triples. For many elements the pairs' strength can change abruptly with the number of neighbours, which put steps of up to 40 meV per atom in the energies of their measured crystals as we scaled the cells. Such steps turned up with Be, Na, Mg, K, Ca, Cr, Mn, Fe, Co, Ni, Rb, Sr, Tc, Ru, Pd, In, Sn, Cs, Ba, Eu, Re, Os, Tl and Pb, though seldom with some of them. Smaller ones, of up to about 7 meV per atom, also turned up with some of the other elements, most often Mo and W.", "caveats": ["Grey tin, the reference for Sn, really lies about 0.02 eV per atom below white tin, the metal (Mehl et al., arXiv:2010.07168), and r²SCAN makes that 0.13. So a metal's formation energy can be about 0.1 eV too high for each Sn atom, as our fit to measured intermetallics also finds, with a wide scatter. That changes its energy above competing phases only as far as elemental Sn is one of those competing phases.", "In our tests, without D4, r²SCAN made most magnetic metals' net moments too large, a few by over half. A weak moment can be several times too large, and even a large one may not be real.", "r²SCAN puts the magnetic metals Cr, Fe and Co too low in energy beside many of their compounds, so one that has been made can seem unstable, most of all where that element is among its competing phases. In our tests, the formation energies of CoSb, Co₂P, Zr₂Co, HfCo₂, FeGe, FeSi and Cr₃Si lay about 0.1 to 0.2 eV per atom above measured ones, but those of Pt's alloys with Cr or Fe (CrPt₃, FePt, FePt₃ and Fe₃Pt) lay about as far below."]}, "notes": ["r²SCAN puts the magnetic metals Cr, Fe and Co too low in energy beside many of their compounds, so one that has been made can seem unstable, most of all where that element is among its competing phases. In our tests, the formation energies of CoSb, Co₂P, Zr₂Co, HfCo₂, FeGe, FeSi and Cr₃Si lay about 0.1 to 0.2 eV per atom above measured ones, but those of Pt's alloys with Cr or Fe (CrPt₃, FePt, FePt₃ and Fe₃Pt) lay about as far below. Grey tin, the reference for Sn, really lies about 0.02 eV per atom below white tin, the metal (Mehl et al., arXiv:2010.07168), and r²SCAN makes that 0.13. So a metal's formation energy can be about 0.1 eV too high for each Sn atom, as our fit to measured intermetallics also finds, with a wide scatter. That changes its energy above competing phases only as far as elemental Sn is one of those competing phases.", "In our tests, without D4, r²SCAN made most magnetic metals' net moments too large, a few by over half. A weak moment can be several times too large, and even a large one may not be real.", "The dispersion term of r²SCAN+D4 can change abruptly with an atom's number of neighbours. As we scaled measured crystals' cells, this put steps of up to 39 meV per atom in the energies of some with Fe, and of up to 7 meV per atom in the energies of some with Sn. We didn't check this crystal or its elements' references for such a step. One could make its cell and energy wrong."], "values": {"volume_Å3_per_atom": 13.63, "density_g_per_cm3": 8.57, "formation_energy_eV_per_atom": 0.019, "band_gap_eV": 0.0, "magnetic_order": "antiferromagnetic", "net_spin_moment_μB_per_formula_unit": 0.0, "largest_atomic_spin_moment_μB": 2.17}, "structure": {"cell": {"a": 6.019}, "sites": [["Fe", "8c", 0.25, 0.25, 0.25], ["V", "4a", 0, 0, 0], ["Sn", "4b", 0.5, 0.5, 0.5]], "relaxed_in": "r²SCAN+D4", "starting_structure": "a measured one from the Crystallography Open Database", "before_relaxation": {"space_group": "Fm-3m", "cell": {"a": 5.959}, "sites": [["Fe", "8c", 0.25, 0.25, 0.25], ["V", "4a", 0, 0, 0], ["Sn", "4b", 0.5, 0.5, 0.5]]}}, "measured": ["Measured at an unlisted temperature: a = 5.959 Å (Buschow et al., Journal of Magnetism and Magnetic Materials 38, 1, 1983; COD 1523356). The relaxed volume is 3.0% larger."], "notes_on_the_results": {"notes": ["Relaxed Fe₂VSn: space group Fm-3m, 4 atoms in the primitive cell, 13.63 Å³ per atom, 8.57 g/cm³", "Neighbours: Fe has 4 Sn at 2.61 Å, 4 V at 2.61 Å and 6 Fe at 3.01 Å. V has 8 Fe at 2.61 Å and 6 Sn at 3.01 Å. Sn has 8 Fe at 2.61 Å and 6 V at 3.01 Å.", "Formation energy: 0.019 eV per atom, from ferromagnetic bcc Fe (space group Im-3m), bcc V (space group Im-3m) and grey Sn (space group Fd-3m).", "Magnetism: antiferromagnetic, with no net moment. Spins are opposed in 1/3 of the Fe–Fe pairs at 3.01 Å and in 2/3 at 4.26 Å. The spins form alternating (100) layers, 3.0 Å apart. The moments within atomic spheres, whose radii are about 0.4 of each atom's shortest bond and so grow with it, are Fe ±2.17 μB.", "This is the lowest state found from nine collinear starts. On the structure relaxed from parallel spins, rougher runs with fewer k-points give the states these energies in meV per Fe, by the share of pairs that are opposed: this order (1/3 of Fe–Fe at 3.03 Å), −90; half of Fe–Fe at 3.03 Å, −74; Fe opposed to V (all of Fe–V at 2.63 Å and none of Fe–Fe at 3.03 Å) (1.3 μB on V), 0. With each relaxed and with the full k-points, this state lies 101 meV per Fe below the state that parallel spins led to. Some spins of a parallel start turned over by themselves, so there is no relaxed parallel state to compare with. The list leaves out further states, from +67 up.", "This order strains the crystal by up to 1.8%, which is averaged out in the structure above.", "Band gap (r²SCAN+D4): none, so it is a metal. The density of states at the Fermi level, averaged over about 0.1 eV, is 0.46 per eV per atom."]}, "run_times": {"this_calculation": ["r²SCAN+D4 single point, 2 runs (spin-polarised): 5 s (4 atoms, 6×6×6 k-mesh) and 11 s (8 atoms, 256 k-points, light settings) on 4 vCPUs (AMD EPYC).", "r²SCAN+D4 relaxation (4 atoms, 9×9×9 k-mesh, spin-polarised, 5 steps): 12 s on 4 vCPUs (Intel Xeon).", "r²SCAN+D4 relaxation, 3 runs (spin-polarised): from 7 s (4 atoms, 16×16×16 k-mesh, 5 steps) to 9 s (8 atoms, 360 k-points, 6 steps) on 16 vCPUs (AMD EPYC), summing to 25 s.", "r²SCAN+D4 single point, 10 runs: from 5 s (4 atoms, 8×8×8 k-mesh, light settings) to 14 s (8 atoms, 768 k-points, spin-polarised) on 4 vCPUs, summing to 79 s.", "r²SCAN+D4 single point with band energies (8 atoms, 768 k-points, bands at 207 k-points, spin-polarised): 12 s on 16 vCPUs (AMD EPYC).", "Together these used 17 vCPU-minutes."]}}